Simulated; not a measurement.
{"formula": "RbCl", "space_group": "Fm-3m", "property": "relaxed structure and ground state", "method": {"name": "revPBE", "program": "dft", "in_general": "The crystal is relaxed with density functional theory in a plane-wave PAW code, using revPBE, a GGA functional, with spin. DFT starts from a learned potential's guess (PET-MAD or PET-OMat) where that lies near the starting structure, and from the starting structure too where the guess goes far. A few collinear magnetic orders are tried wherever a moment survives, and the relaxation keeps the starting symmetry unless such an order lowers it. All this is at 0 K, for perfectly ordered crystals, without zero-point energy, spin–orbit coupling, a Hubbard U or long-range dispersion forces."}, "values": {"volume_Å3_per_atom": 40.72, "density_g_per_cm3": 2.47, "formation_energy_eV_per_atom": -1.931, "band_gap_eV": 4.91, "least_direct_gap_eV": 4.91, "magnetic_order": "none"}, "structure": {"cell": {"a": 6.881}, "sites": [["Rb", "4a", 0, 0, 0], ["Cl", "4b", 0.5, 0.5, 0.5]], "relaxed_in": "revPBE", "starting_structure": "a measured one from the Crystallography Open Database", "before_relaxation": {"space_group": "Fm-3m", "cell": {"a": 6.579}, "sites": [["Rb", "4a", 0, 0, 0], ["Cl", "4b", 0.5, 0.5, 0.5]]}}, "measured": ["Measured at an unlisted temperature: a = 6.579 Å (source paper unknown; COD 9009736). That cell is probably in the old kX units, and so may be 0.2% too short. The relaxed volume is 14.4% larger."], "notes_on_the_results": {"notes": ["Relaxed RbCl: space group Fm-3m, 2 atoms in the primitive cell, 40.72 Å³ per atom, 2.47 g/cm³", "Neighbours: Rb has 6 Cl at 3.44 Å [RbCl₆ octahedron]. Cl has 6 Rb at 3.44 Å.", "Formation energy: −1.931 eV per atom, from bcc Rb (space group Im-3m) and Cl₂ molecules.", "Magnetism: no moments survive from a start with parallel spins.", "Band gap (revPBE): 4.91 eV, direct, at Γ."]}, "run_times": {"this_calculation": ["revPBE single point (2 atoms, 5×5×5 k-mesh, spin-polarised): 1 s on 4 vCPUs (Intel Xeon).", "revPBE relaxation, 2 runs (2 atoms): 2 s (8×8×8 k-mesh, 2 steps) and 3 s (5×5×5 k-mesh, 6 steps) on 4 vCPUs (Intel Xeon).", "revPBE single point with band energies, 2 runs (2 atoms, 5×5×5 k-mesh): 1 s (bands at 2 k-points) and 2 s (bands at 47 k-points) on 4 vCPUs (Intel Xeon).", "Together these used 36 vCPU-seconds."]}}